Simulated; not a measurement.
{"formula": "CdI2", "space_group": "P3m1", "property": "lattice thermal conductivity", "of": {"temperature_K": 600}, "method": {"name": "the phonons' Boltzmann equation with three-phonon, four-phonon and isotope scattering, and wave-like tunnelling between branches, on forces from r²SCAN+rVV10", "program": "The DFT code, phono3py 4.13 and FourPhonon 1.3, with our own scripts for the force constants", "known_error": "In our tests near 300 K, some in PBEsol, crystals that were too anharmonic for this method or had imaginary modes came out at 0.3 to 4 times the measured value."}, "notes": ["An element's sites are numbered in the order in which the structure lists them.", "Wavevectors q are in the reciprocal axes of the conventional cell.", "The values leave out spin–orbit coupling.", "The remaining notes are on the crystal's structure and ground state.", "The gap of a halide in r²SCAN+rVV10 is typically 25 to 35% too narrow, by our tests.", "With spin–orbit coupling a gap in r²SCAN+rVV10 is usually too narrow, so it needn't be nearer the real one than the gap without."], "caution": "Some of these results are doubtful; see the notes after them.", "structure": {"cell": {"a": 4.247, "c": 20.684}, "sites": [["Cd", "1a", 0, 0, 0], ["Cd", "1a", 0, 0, 0.3334], ["Cd", "1b", "1/3", "2/3", 0.6666], ["I", "1a", 0, 0, 0.5835], ["I", "1b", "1/3", "2/3", 0.2503], ["I", "1b", "1/3", "2/3", 0.9169], ["I", "1c", "2/3", "1/3", 0.0832], ["I", "1c", "2/3", "1/3", 0.4165], ["I", "1c", "2/3", "1/3", 0.7498]], "relaxed_in": "r²SCAN+rVV10", "starting_structure": "a calculated one from the Materials Project"}, "values": {"conductivity_W_per_m_K": null}, "ground_state": {"method": "r²SCAN+rVV10", "program": "dft", "energy_above_hull_meV_per_atom": 0, "magnetic_order": "none"}, "notes_on_the_results": {"notes": ["The conductivity isn't settled, since in displacements as large as thermal motion's at 600 K the cubic forces are 35.3% of the harmonic ones, and we trust force constants of the lattice at rest only up to 30%. The fitted force constants give no imaginary phonon.", "Its phonons' widths are on average 14.5% of their frequencies, where we trust this perturbation theory only up to 8%. Much of the heat would pass by tunnelling between modes, which this method overestimates in a crystal of weakly bound layers, chains or molecules. The solution itself came to 0.52 W/(m K), as a mean over directions. That and the figures below may be far off, and count as no values. In our tests, crystals that were too anharmonic mostly came out at 0.4 to 0.9 times their measured conductivities, but CuI at 4 times. The force constants were fitted to the forces in 158 randomly displaced supercells, with Born charges found by perturbation theory with r²SCAN.", "By direction, the solution came to 0.66 W/(m K) in the plane of a and b, and 0.24 along c. The lowest isn't settled, since much of it is tunnelling between modes, which this method overestimates across weakly bound layers or chains.", "The heat capacity is 1.15 MJ/(m³ K). In displacements as large as classical thermal motion's, the cubic forces are 35% of the harmonic ones. The strongest bonds set that figure, which says little of a loosely held atom. Over all the modes, most of which carry little heat, the phonons' widths are on average 14.5% of their frequencies. Four-phonon collisions make 17% of the scattering of those that carry the heat.", "Half of the heat is carried by phonons below 28 cm⁻¹, and nine tenths below 63, in a spectrum that reaches 150. Half is carried by free paths of over 5.5 nm, in modes that hold 2.3% of the heat capacity. Half is carried by phonons that are faster than 1.4 km/s, and half by those that live longer than 3.1 ps. These medians follow whichever modes still carry the heat, so more scattering can raise them.", "By frequency, in steps of 10 cm⁻¹ from zero, the shares of the heat are 10, 24, 18, 18, 11, 7, 4, 3 and 2%, with 4% above 90. By branch, counted from the lowest at each wavevector, the first 6 carry 12, 13, 10, 10, 13 and 9%, and the other 21 together 35%.", "These are the 8 modes with the largest shares of the heat on this mesh of 1,083 wavevectors, each with its number of equivalent wavevectors, its frequency, speed and lifetime, and their joint share: branch 3 at q = (1/19, 0, 0), ×6, 13 cm⁻¹, 2.8 km/s, 20 ps, 4.4%; branch 5 at q = (1/19, 0, 1/3), ×6, 15 cm⁻¹, 2.4 km/s, 12 ps, 2.0%; branch 5 at q = (0, 0, 1/3), ×2, 11 cm⁻¹, 1.9 km/s, 44 ps, 2.0%; branch 2 at q = (1/19, 0, 0), ×6, 7 cm⁻¹, 1.5 km/s, 32 ps, 2.0%; branch 5 at q = (0, 1/19, 1/3), ×6, 15 cm⁻¹, 2.1 km/s, 13 ps, 1.8%; branch 2 at q = (1/19, 0, 1/3), ×6, 10 cm⁻¹, 1.4 km/s, 33 ps, 1.8%; branch 2 at q = (0, 1/19, 1/3), ×6, 10 cm⁻¹, 1.4 km/s, 32 ps, 1.7%; branch 6 at q = (1/19, 1/19, 1/3), ×12, 24 cm⁻¹, 2.5 km/s, 4.7 ps, 1.3%. The modes nearest Γ also stand for the longer waves that the mesh misses, so their shares, and those of the lowest frequencies, depend on the mesh. The four-phonon rates are sampled at random, so the lifetime and share of a mode that is scattered mostly that way can be far off.", "It would be 17% higher without four-phonon scattering, the same with one isotope of each element, and 1% lower by relaxation times, which treat every collision as resisting the flow. Tunnelling between modes gives 23% of it, or 0.12 W/(m K), which is left out of the shares of the heat above. Our own correction for the longest sound waves, which phono3py's mesh samples poorly, gives 6% of the conductivity. In grains of 100 nm, whose walls scatter every phonon, it is 0.48 W/(m K), or 92% as much. That includes 0.12 W/(m K) of tunnelling, which was calculated again with the walls' scattering added to the modes' widths. Of the heat in those grains, tunnelling aside, half is carried below 31 cm⁻¹ and nine tenths below 67, and the lowest three branches carry 31%. Tunnelling isn't calculated again for the mean values without four-phonon scattering and with one isotope of each element, but is held at 0.12 W/(m K).", "By the fitted force constants, the lowest optical mode at Γ is 14 cm⁻¹, moving the atoms mostly perpendicular to c, with 67% of its kinetic energy on I (22% on I5 and 19% on I2) and 33% on Cd (20% on Cd2 and 12% on Cd1); and the lowest mode of the waves that double the cell, at A, is 8 cm⁻¹, moving the atoms mostly perpendicular to c, with 68% of its kinetic energy on I (23% on I3 and 22% on I4) and 32% on Cd (21% on Cd1). Under 40 cm⁻¹ the fit can be off by tens of cm⁻¹, and can hide a weak instability. A mode can be low because its atoms are heavy, so these shares needn't show which atom is held most loosely.", "At 600 K its phonons are strongly damped. Heat then also shifts their frequencies, which is left out, and can change the value by a third or more.", "In its harmonic spectrum, by frozen waves, a mode at Γ or on the zone's boundary is too soft, beside the calculation's noise, to be sure of its frequency or that it's real."]}, "run_times": {"this_property": ["Drawing of randomly displaced supercells: 1 s on 4 vCPUs (AMD EPYC).", "r²SCAN+rVV10 single point, 106 runs: from 5 s (27 atoms, 8 k-points) to 19 s (45 atoms, 3 k-points) on 16 vCPUs (AMD EPYC), summing to 20 min.", "r²SCAN+rVV10 single point, 56 runs: from 18 s (27 atoms, 4 k-points) to 31 s (27 atoms, 6 k-points) on 4 vCPUs (AMD EPYC), summing to 23 min.", "r²SCAN DFPT permittivity and Born charges with their ground state (9 atoms, 98 k-points, further k-points of its own for the field's response): 47 s on 16 vCPUs (AMD EPYC).", "phono3py and FourPhonon, phonon Boltzmann transport with three-phonon scattering and randomly sampled four-phonon processes, after a fit of force constants to given forces (9 atoms, 1,083 three-phonon q-points): 3.4 min on 16 vCPUs (AMD EPYC).", "Together these used 8.0 vCPU-hours."]}}